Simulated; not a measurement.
{"formula": "CaGaN", "space_group": "P4/nmm", "property": "orbital make-up of the electronic states", "method": {"name": "r²SCAN, with Löwdin's projections of the states", "program": "our DFT code", "known_error": "In our tests on 61 crystals, our DFT code and VASP agreed within 0.05 eV on a centre and 1 point on a share nine times in ten, but another choice of orbitals often changes a share by 10 to 60% of itself, and typically moves a centre by 0.1 eV, or by 0.3 for an early metal's d and 0.7 for a metal's p."}, "notes": ["Our DFT code projects the states on free atoms' orbitals, made orthogonal by Löwdin's method, and our own script averages over energy, so counts and shares are approximate.", "A shell's centre is the mean energy of the middle 80% of its filled states, over all its element's atoms, and its marks are the means around their 10% and 90% points. Its count includes its share of the bonds, so a formally empty shell has one too.", "What a shell has below the lowest energy that is counted, as in the 2s bands of N, O and F, is left out, so its count can be short.", "Energies are from the Fermi level, and states are counted down to −12 eV, or −17 for Ga 4s. A shell may have gaps between its marks, so its centre is a mean and needn't be a level. Weight in a distant band can pull a mark far out, and the centre too.", "Densities of states are of both spins, and are converged to about 5%, except beside narrow peaks and in dips. Those at the Fermi level are averaged over about 0.1 eV, so beside a steep edge they take in its tail.", "The rest of the states lies in shells that aren't named, such as most elements' outer s, or in no orbital, as between the atoms. Most metals' empty p shells aren't projected on, so their neighbours' counts and shares take in part of that weight.", "The empty d shell of Ca is projected on for the shares, and not for the counts.", "The d shell of Ca is wide enough to take in part of the neighbours' states, so its weight at the Fermi level can be too high."], "values": {"filled_shells": {"Ga 4s": {"electrons_per_atom": 1.1, "centre_eV": -6.18, "lower_mark_eV": -12.5, "upper_mark_eV": -1.6}, "Ga 4p": {"electrons_per_atom": 1.7, "centre_eV": -3.4, "lower_mark_eV": -7.4, "upper_mark_eV": -1.1}, "N 2p": {"electrons_per_atom": 4.6, "centre_eV": -2.28, "lower_mark_eV": -4.2, "upper_mark_eV": -1.3}}, "states_at_the_fermi_level_per_eV_per_atom": 0.14, "mean_states_per_eV_per_atom_in_ranges_from_the_fermi_level": {"−1.5 to 0 eV": 0.26, "−0.3 to 0 eV": 0.13, "0 to 0.3 eV": 0.14, "0 to 1.5 eV": 0.13}, "shares_at_the_fermi_level_percent": {"Ga 4p": 38, "N 2p": 34, "Ca 3d": 12, "Ga 4s": 11, "the rest": 5}, "states_at_the_fermi_level_per_eV_per_atom_of_its_element": {"Ca 3d": 0.049, "Ga 4s": 0.047, "Ga 4p": 0.16, "N 2p": 0.14}}, "structure": {"origin_choice": 2, "cell": {"a": 3.562, "c": 7.504}, "sites": [["Ca", "2c", 0.25, 0.25, 0.1487], ["Ga", "2c", 0.25, 0.25, 0.5822], ["N", "2c", 0.25, 0.25, 0.8276]], "relaxed_in": "r²SCAN", "starting_structure": "a measured one from the Crystallography Open Database"}, "ground_state": {"method": "r²SCAN", "program": "our DFT code", "energy_above_hull_meV_per_atom": 0, "magnetic_order": "none"}, "notes_on_the_results": {"notes": ["Within 1.5 eV of the Fermi level the density of states, per eV and atom and averaged over about 0.1 eV, is highest (0.77) at the lower end of that range. Within 1.5 eV of the Fermi level it is lowest (0.11) at −0.65 eV."]}, "run_times": {"this_property": ["Our DFT code, r²SCAN single point with density of states, 2 runs (6 atoms, 500 k-points, 2,916-point k-mesh for the density of states): 19 s each on 4 vCPUs (Intel Xeon).", "Of these, the runs added for the analysis of the shells used 76 vCPU-seconds.", "Of these, the runs added for the analysis of the Fermi level used 76 vCPU-seconds."]}}